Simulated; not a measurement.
{"formula": "Ba2CaWO6", "space_group": "C2/m", "property": "band gap", "method": {"name": "HSE06, without phonons or spin–orbit coupling, but for the values that name the coupling", "program": "dft"}, "notes": ["The change that spin–orbit coupling makes to the gap is from HSE06 made self-consistent with it.", "Coordinates of k are in the reciprocal axes of the conventional cell."], "structure": {"cell": {"a": 10.282, "b": 5.933, "c": 5.962, "beta": 125.35}, "sites": [["Ba", "4i", 0.2498, 0, 0.7487], ["Ca", "2a", 0, 0, 0], ["W", "2d", 0, 0.5, 0.5], ["O", "4i", 0.272, 0, 0.2342], ["O", "8j", 0.0195, 0.2708, 0.2922]], "relaxed_in": "r²SCAN", "starting_structure": "a calculated one from the Materials Project"}, "values": {"band_gap_eV": 4.35, "gap_type": "indirect, but nearly direct", "valence_top_at": "zone-boundary point k = (0.5, 0.5, −0.5)", "conduction_bottom_at": "zone-boundary point k = (1, 0, 0)", "least_direct_gap_eV": 4.36, "least_direct_gap_at": "zone-boundary point k = (1, 0, 0)", "band_gap_with_spin_orbit_eV": 4.34, "least_direct_gap_with_spin_orbit_eV": 4.35}, "measured": ["The measured optical gap is 3.6 eV, at room temperature, from the onset of optical absorption, for the crystal whose published structure has space group I4/m (quoted by Berger and Neaton, Physical Review B, 2012).", "A measured optical gap includes the effect of vibrations, which usually narrow it, by as much as 1 eV in the widest gaps. The exciton's binding lowers it too, and only some calculations include that. It can lie above a calculated one where the gap is indirect or forbidden, or where it is read from a Tauc plot, which depends on the kind of transition that is assumed.", "Measured on Ba2CaWO6 (I4/m): band gap 3.6 eV (powder, diffuse reflectance)."], "ground_state": {"method": "r²SCAN", "program": "dft", "energy_above_hull_meV_per_atom": 0, "band_gap_eV": 3.34, "band_gap_with_spin_orbit_eV": 3.33, "magnetic_order": "none"}, "notes_on_the_results": {"on_the_method": {"known_error": "In our tests on 35 oxides of early transition metals to which it gave over 4 eV, HSE06's gap was always wider than the measured one, mostly an edge of absorption, by 1.0 eV on average."}}, "run_times": {"this_property": ["HSE06 single point with band energies, 2 runs (10 atoms): 9 s (3×3×3 k-mesh, bands at 2 k-points) and 13 s (48 k-points, bands at 1 k-point) on 16 vCPUs (AMD EPYC).", "HSE06+SOC single point with band energies (10 atoms, 3×3×3 k-mesh, bands at 2 k-points): 48 s on 16 vCPUs (AMD EPYC).", "Together these used 19 vCPU-minutes."]}}